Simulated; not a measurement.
{"step": "Si3H8* → SiH3SiH2SiH2* + H*", "covered_by": "C6H6*, 3 in the cell, or 1.8 a nm²", "abbreviations": {"C6H6": "benzene, C6H6"}, "face": "tetragonal MoSi₂(112)", "about": "Part of a network of reactions for the thermal atomic layer deposition of MoSi2 on itself. The slab was cut from the crystal at rev-vdW-DF2's lattice (a = 3.215, c = 7.867 Å), and is 8.3 Å thick, with its lowest 57% of atoms held and Si outermost. In rev-vdW-DF2 it had the lowest surface energy of 19 endings of 9 low-index faces that aren't polar, each in its smallest cell, at chemical potentials midway between those of the film's equilibria with its two neighbouring solids. In rev-vdW-DF2's tests of this slab with Cl, CO and an adatom, a finer k-mesh than the energies' moved an energy of adsorption by up to 0.02 eV (1.8%), a wider cell (where the site was the same) by 0.03 eV (2.3%), and more held layers by 0.09 eV (7.4%), where the percentages are of those energies' mean size. Its outer atoms shift off their symmetric places, in patterns that lie within 0.02 eV a cell of one another. The film is taken to be this form of the crystal, though it may grow in another, or be amorphous.", "method": "Plane-wave PAW DFT in our DFT code. rev-vdW-DF2 made the structures and vibrations, from starts that learned potentials proposed, and r²SCAN+rVV10, optB88-vdW and RPBE are single points on those structures. optB88-vdW is close kin to rev-vdW-DF2, so their agreement shows little. RPBE has no dispersion, so it binds large fragments too weakly, to the slab and to each other. A star marks what is adsorbed. Energies are electronic, with no zero-point energy unless they say so. PET-MAD ran with D3 dispersion. The slab is Mo32Si80, with its lowest 64 atoms held, in a cell of 1.65 nm² by 27.5 Å, with a dipole correction. Its k-mesh is 2×2 shifted for structures and 2×2 shifted for energies, which are extrapolated from a Gaussian smearing of 0.2 eV. Each energy had a search for lower electronic states. rev-vdW-DF2's also tested for a magnet, and the other methods have spin only where it found one. In a bond or a structure the slab's atoms are marked (s) and the layer's (l), and z is from the slab's highest atom under the layer alone. Atoms count as bonded within 1.22 times the sum of their covalent radii plus 0.1 Å, and hollows of different stacking aren't told apart. Wavenumbers are with the slab held still, so by the reduced mass the stretch of a bond to one of its atoms is too low, by up to about half where that atom is much the lighter. The layer is held still too, so the stretch of a heavy atom's bond to one of its light atoms can be several times too low. The layer's copies are spectators, and whatever the equation names is added to them. Every structure has that same count, which stay whole on the slab but are arranged anew, and its energy is taken against the layer alone, as its own search arranged it, which needn't be the lowest way. What is added can squeeze the spectators into the rest of a small cell, which can cost more than on a wide face at this coverage. Only a metal atom that is added, bare or in a complex, may bond to spectators, and not if one of its ligands is their like. Any other bond to one counts as another species, and so as another step. Whether such a layer would form, or last at a process's temperature, isn't tested here. Each reactant and product is at its lowest found, in a cell of its own with the whole layer. But Si3H8* was sought by landing the free molecule, so a lower form may lie behind a barrier. A path may pass through such a form, and the values still count from the given one.", "the_layer_alone_in_rev-vdW-DF2": {"copies_by_their_bonds": {"C to 1 Si (×2)": 3}}, "search": "The learned potential PET-MAD began 18 scans and 40 guesses with the bonds half made, tried tops in 80 further arrangements of the spectators, and refined the lowest. DFT tried 3 of its lowest paths, and a lower one may exist. Moves between sites, of the spectators too, are taken to be faster than the step.", "known_errors": ["Against 15 barriers of small molecules on Ru, Rh, Ir and NiAl, derived from measurements (three are those of functionals that match molecular beams, one of them RPBE), the mean absolute error was 0.41 eV (46% of the mean size) in rev-vdW-DF2, 0.50 (55%) in r²SCAN+rVV10, 0.35 (39%) in optB88-vdW and 0.16 (18%) in RPBE. On average rev-vdW-DF2 put the 7 from the gas 0.56 eV (77%) too low, the 5 splittings on the surface 0.29 eV (31%) too low and the 3 recombinations 0.28 eV (22%) too high. In rev-vdW-DF2, 29 differences between them of over 0.2 eV (0.87 on average) were 58% off, and 86% had the right sign. So rev-vdW-DF2 missed our pass mark (0.2 eV and 25%, with differences under 50% off and 85% right in sign). RPBE met it. Trends between faces are barely tested. No measured case had a halogen, a precursor or a large ligand, or was on Mo or a silicide.", "That check is of clean faces. Among spectators only two values were checked, water's binding among O on Ru and CO's barrier to burning among O on Rh (with 0.44 of a layer, against the measured 0.5), and the mean absolute error was 0.18 eV (20% of the mean size) in rev-vdW-DF2, 0.33 (37%) in r²SCAN+rVV10, 0.18 (21%) in optB88-vdW and 0.27 (30%) in RPBE. These are too few for a pass.", "A lower arrangement may exist. A fragment that is no step's reactant has seldom had such a start.", "Of 161 random states and tops on covered faces, a search twice as long from another seed found one lower by over 0.1 eV for 29 (18%), by 1.12 eV at most, and only a higher one for 25. It found one for 1 of the 2 that had none.", "In 14 random cases with no spin in the narrower cells, VASP's r²SCAN+rVV10 gave the saddles' heights over their two ends within 0.008 eV of this program's on average (1.0% of their mean size), and 0.04 eV at worst."], "outcome": "The top is a saddle that was converged on DFT's forces, with a negative curvature along its mode. DFT relaxations from its two sides gave the structures before and after it. Those could stop at 0.05 eV/Å, so either may be a shelf and no true minimum.", "top_above_the_reactants_eV": {"covered": {"rev-vdW-DF2": 0.74, "r²SCAN+rVV10": 0.74, "optB88-vdW": 0.84, "RPBE": 0.69, "range": "0.15 eV, 20% of their mean size (0.10 eV without RPBE)"}, "clean": {"rev-vdW-DF2": 0.3, "r²SCAN+rVV10": 0.32, "optB88-vdW": 0.39, "RPBE": 0.46}}, "top_above_the_free_molecule_eV": {"covered": {"rev-vdW-DF2": 0.06, "r²SCAN+rVV10": 0.12, "optB88-vdW": -0.01, "RPBE": 1.07, "range": "1.08 eV, 343% of their mean size (0.13 eV without RPBE)", "signs": "too near zero to tell"}, "clean": {"rev-vdW-DF2": -0.24, "r²SCAN+rVV10": -0.21, "optB88-vdW": -0.25, "RPBE": 0.74}}, "top_above_the_products_eV": {"covered": {"rev-vdW-DF2": 1.42, "r²SCAN+rVV10": 1.49, "optB88-vdW": 1.49, "RPBE": 1.35, "range": "0.14 eV, 10% of their mean size (0.07 eV without RPBE)"}, "clean": {"rev-vdW-DF2": 1.46, "r²SCAN+rVV10": 1.65, "optB88-vdW": 1.53, "RPBE": 1.6}}, "reaction_energy_eV": {"covered": {"rev-vdW-DF2": -0.68, "r²SCAN+rVV10": -0.74, "optB88-vdW": -0.66, "RPBE": -0.66, "range": "0.08 eV, 12% of their mean size (0.08 eV without RPBE)", "signs": "agree"}, "clean": {"rev-vdW-DF2": -1.16, "r²SCAN+rVV10": -1.33, "optB88-vdW": -1.14, "RPBE": -1.14}}, "rise_of_the_top_from_the_clean_face_eV": {"rev-vdW-DF2": 0.3, "r²SCAN+rVV10": 0.32, "optB88-vdW": 0.25, "RPBE": 0.33, "range": "0.08 eV, 27% of their mean size (0.07 eV without RPBE)", "signs": "agree"}, "rates": {"about": "By transition-state theory, at kT/h over the highest in free energy of the top and the two sides, with no tunnelling, diffusion or count of equivalent paths. Where two fragments meet, a constant is per site, and is to be multiplied by both coverages. The adsorbate's atoms vibrate harmonically on a rigid slab, with imaginary modes and those under 50 cm⁻¹ raised to that, which understates the entropy of what is loosely bound. They leave out the layer's own vibrations and the entropy of its arrangements.", "°C": [200, 300, 400], "forward": {"rev-vdW-DF2_zero_point_change_to_the_top_eV": -0.06, "rev-vdW-DF2_prefactor_over_the_top_at_300_°C_per_s": "4.0e+11", "log10_rate_constant_per_s": {"rev-vdW-DF2": [4.4, 5.6, 6.5], "r²SCAN+rVV10": [4.3, 5.6, 6.5], "optB88-vdW": [3.4, 4.8, 5.8], "RPBE": [4.9, 6.1, 6.9], "range": [1.5, 1.3, 1.1], "range_without_RPBE": [1.0, 0.8, 0.7]}}, "backward": {"rev-vdW-DF2_zero_point_change_to_the_top_eV": -0.05, "rev-vdW-DF2_prefactor_over_the_top_at_300_°C_per_s": "6.9e+12", "log10_rate_constant_per_s": {"rev-vdW-DF2": [-1.8, 0.8, 2.6], "r²SCAN+rVV10": [-2.5, 0.2, 2.1], "optB88-vdW": [-2.6, 0.2, 2.1], "RPBE": [-1.0, 1.4, 3.1], "range": [1.6, 1.2, 1.0], "range_without_RPBE": [0.8, 0.6, 0.5]}}, "from_the_gas": {"about": "Of an ideal gas that is trapped at every collision, and then either leaves or takes this step, on 15 sites a nm². It assumes a free way to where the path begins, which may be a ready hole in the layer, so the real chance may be orders of magnitude lower.", "collisions_per_site_and_s_at_10_Pa": [8400.0, 7600.0, 7000.0], "log10_chance_per_collision_if_the_way_in_is_free": {"rev-vdW-DF2": [-5.1, -5.0, -4.8], "r²SCAN+rVV10": [-5.7, -5.4, -5.2], "optB88-vdW": [-4.4, -4.4, -4.3], "RPBE": [-15.8, -13.8, -12.3], "range": [11.4, 9.4, 8.0], "range_without_RPBE": [1.3, 1.0, 0.9]}}}, "in_rev-vdW-DF2": {"apart": {"Si3H8*": "it lies clear of the slab", "H*": "H to 1 Si", "SiH3SiH2SiH2*": "Si to 1 Si"}, "along_the_path": {"before": {"eV_against_the_top_on_the_structures_mesh": -0.58, "parting_Si1–H4_Å": 1.5, "bonded": "no bond to the slab"}, "top": {"eV_against_the_top_on_the_structures_mesh": 0.0, "parting_Si1–H4_Å": 1.72, "bonded": "H to 1 Si"}, "after": {"eV_against_the_top_on_the_structures_mesh": -0.7, "parting_Si1–H4_Å": 2.85, "bonded": "Si to 1 Si; H to 1 Si"}}, "at_the_top": {"bonds_to_the_slab_Å": {"H4–Si(s)": [1.66]}, "own_bonds_Å": {"Si1–H2": 1.52, "Si1–H3": 1.5, "Si1–H4": 1.72, "Si1–Si5": 2.36, "Si5–H6": 1.5, "Si5–H7": 1.51, "Si5–Si8": 2.35, "Si8–H9": 1.5, "Si8–H10": 1.49, "Si8–H11": 1.5}, "bader_charge_e": -0.39, "bader_charges_e": {"Si1": 1.57, "Si5": 1.21, "Si8": 1.95}, "work_function_eV": {"the_layer_alone": 4.27, "with_it": 4.37}, "wavenumbers_cm-1": "215i 40 47 69 80 104 112 126 249 365 381 407 423 459 502 607 631 673 681 834 839 876 887 911 916 1391 2005 2044 2098 2119 2138 2149 2161", "to_the_nearest_spectators_Å": ["Si5–H(l) 2.86", "Si8–H(l) 3.26", "H7–H(l) 3.88"], "structure_Å": "Si1 0.00 0.00 2.13; H2 -0.54 0.58 3.42; H3 -0.96 -1.09 1.75; H4 -0.81 1.33 1.40; Si5 1.89 -1.00 3.12; H6 2.82 0.05 3.64; H7 2.71 -1.93 2.26; Si8 1.00 -2.27 4.89; H9 2.02 -3.20 5.47; H10 0.50 -1.36 5.96; H11 -0.15 -3.09 4.38; Si(s) -1.31 1.64 -0.16; H(l) 4.63 -0.82 2.32; H(l) 1.16 -4.20 2.26; H(l) 5.25 -4.86 2.52"}}, "notes": ["Some of the clean face's values are from a cell of another width.", "In RPBE the reactant lies above the free molecule at this structure, so barriers and rates from that state mean little there."], "doubts": ["The barrier to getting through the layer from the gas has no estimate here, and may be what limits this step.", "Some of these results are doubtful; see the notes after them."], "notes_on_the_results": {"doubts": ["In rev-vdW-DF2 2 of 4 starts of H* didn't stay as they were. The lowest of those bonded to a spectator, or changed or pushed off one, 0.05 eV below the given state, which may be short-lived.", "In rev-vdW-DF2 1 of 4 starts of SiH3SiH2SiH2* didn't stay as they were. The lowest of those became SiH3SiH2SiH* + H*, 0.15 eV below the given state, which may be short-lived."]}, "run_times": ["a search for a fragment's layers with the learned potential PET-MAD (172 atoms): 1,796 s on 16 vCPUs (AMD EPYC).", "anneals by molecular dynamics, and relaxations with a learned potential, and not DFT (148 atoms): 67 s on one shared H100.", "relaxations with a learned potential, and not DFT (148 atoms): 3 s on one shared H100.", "rev-vdW-DF2 relaxation of a slab in our DFT code, 4 runs (148 atoms): 180 to 809 s each on 16 vCPUs (AMD EPYC).", "rev-vdW-DF2 single point on a slab in our DFT code, with a search for lower electronic states, 4 runs (148 to 159 atoms): 74 to 316 s each on 16 vCPUs (AMD EPYC, Intel Xeon).", "a search for a fragment's poses with the learned potential PET-MAD (123 atoms): 617 s on 16 vCPUs (AMD EPYC).", "a search for a step's saddles with the learned potential PET-MAD, 2 runs (123 to 159 atoms): 1,895 to 4,403 s each on 16 vCPUs (AMD EPYC).", "a search for a fragment's poses among spectators with the learned potential PET-MAD (159 atoms): 1,487 s on 16 vCPUs (AMD EPYC).", "rev-vdW-DF2 search for a saddle and its ends in our DFT code, with the learned potential PET-MAD choosing the steps (159 atoms): 2,073 s on 16 vCPUs (Intel Xeon).", "r²SCAN+rVV10 single point on a slab in our DFT code, with a search for lower electronic states, 2 runs (148 to 159 atoms): 122 to 356 s each on 16 vCPUs (AMD EPYC, Intel Xeon).", "optB88-vdW single point on a slab in our DFT code, with a search for lower electronic states, 2 runs (148 to 159 atoms): 43 to 95 s each on 16 vCPUs (AMD EPYC, Intel Xeon).", "RPBE single point on a slab in our DFT code, with a search for lower electronic states, 2 runs (148 to 159 atoms): 30 to 35 s each on 16 vCPUs (AMD EPYC).", "rev-vdW-DF2 force constants of an adsorbate by finite differences in our DFT code, 2 runs (159 atoms): 701 to 747 s each on 16 vCPUs (AMD EPYC)."]}